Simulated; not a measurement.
{"formula": "BaGeF6", "space_group": "R-3m", "property": "lattice thermal conductivity", "of": {"temperature_K": 300}, "method": {"name": "harmonic phonons by finite displacements in r²SCAN", "program": "Our DFT code for the forces and phonopy 4.13 for the interpolation, with our own scripts for the force constants and sums", "known_error": "In our tests of r²SCAN, 11 of 136 crystals with a measured structure had an imaginary mode, and in 7 crystals whose lowest mode was at 20i to 73i cm⁻¹, VASP's lay within 9 cm⁻¹ of it."}, "notes": ["The remaining notes are on the crystal's structure and ground state.", "The gap of a halide in r²SCAN is typically 25 to 35% too narrow, by our tests."], "caution": "Some of these results are doubtful; see the notes after them.", "values": {"conductivity_W_per_m_K": null}, "structure": {"cell": {"a": 7.341, "c": 7.107}, "sites": [["Ba", "3a", 0, 0, 0], ["Ge", "3b", 0, 0, 0.5], ["F", "18h", 0.1137, 0.8863, 0.6515]], "relaxed_in": "r²SCAN", "starting_structure": "a measured one from the Crystallography Open Database"}, "ground_state": {"method": "r²SCAN", "program": "our DFT code", "energy_above_hull_meV_per_atom": 0, "magnetic_order": "none"}, "notes_on_the_results": {"notes": ["No conductivity was calculated, since the Boltzmann equation needs every phonon to be real.", "There are imaginary modes at 1 of the 8 wavevectors that were calculated. The lowest calculated mode is 35i cm⁻¹ at Γ. It has 100% of its kinetic energy on F, and moves the atoms mostly perpendicular to c. F moves furthest. So the crystal would distort at 0 K, unless zero-point motion prevents it. Heat can make such a structure stable, which harmonic phonons can't show."]}, "run_times": {"this_property": ["Our DFT code, r²SCAN single point, 28 runs: from 9 s (8 atoms, 128 k-points) to 23 s (16 atoms, 64 k-points) on 4 vCPUs (AMD EPYC), summing to 7.8 min.", "Our DFT code, r²SCAN single point, 27 runs (32 atoms, 32 k-points): 11 to 21 s each on 16 vCPUs (AMD EPYC), summing to 6.6 min.", "Our DFT code, r²SCAN DFPT permittivity and Born charges with their ground state (8 atoms, 100 k-points, further k-points of its own for the field's response): 12 s on 4 vCPUs (AMD EPYC).", "phonopy, phonon spectrum and thermal properties from given force constants (8 atoms): 3 s on 4 vCPUs (Intel Xeon).", "phonopy, phonon density of states from given force constants (8 atoms): 3 s on 4 vCPUs (Intel Xeon).", "Together these used 2.3 vCPU-hours."]}}